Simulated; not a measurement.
{"formula": "BaCaRh4", "space_group": "F-43m", "property": "relaxed structure and formation energy", "method": {"name": "r²SCAN", "program": "dft", "known_error": "On alloys and other crystals with few anions or none in our tests, it missed measured formation enthalpies by 0.05 eV per atom and volumes by 1.5% on average. Its competing phases and elements may have used any of our builds. Put on one zero, their energies agreed within 0.13 meV per atom in nine of ten, but about one magnetic run in fifty ended in another state."}, "notes": ["A learned potential took the relaxation's first steps, and DFT finished it. No distortion of lower symmetry was looked for, except any that an order of spins or orbitals brings, so the crystal may be unstable against one.", "In our tests the cohesive energies of 22 transition metals missed by 0.4 eV per atom on average, and a compound carries its elements' errors in proportion.", "The states at the Fermi level are averaged over about 0.1 eV.", "The formation energy is relative to bcc Ba, fcc Ca and fcc Rh.", "Our list of phases has no other structure of this formula, so none was compared."], "caution": "Some of these results are doubtful; see the notes after them.", "structure": {"cell": {"a": 7.692}, "sites": [["Ba", "4a", 0, 0, 0], ["Ca", "4c", 0.25, 0.25, 0.25], ["Rh", "16e", 0.6245, 0.6245, 0.6245]], "relaxed_in": "r²SCAN", "before_relaxation": {"source": "a calculated one from the Alexandria database", "space_group": "F-43m", "cell": {"a": 7.777}, "sites": [["Ba", "4a", 0, 0, 0], ["Ca", "4c", 0.25, 0.25, 0.25], ["Rh", "16e", 0.6243, 0.6243, 0.6243]]}}, "values": {"formation_energy_eV_per_atom": -0.244, "energy_above_hull_meV_per_atom": 78, "cohesive_energy_eV_per_atom": 4.56, "band_gap_eV": 0.0, "states_at_fermi_level_per_eV_per_atom": 0.81, "unenhanced_sommerfeld_coefficient_mJ_per_K2_per_mol_of_atoms": 1.9, "density_g_per_cm3": 8.6, "volume_Å3_per_atom": 18.96, "magnetic_order": "ferromagnetic", "kind_of_order_is_decided_in_this_method": true, "net_moment_μB_per_formula_unit": 1.03, "dimensions_of_bonding": 3, "is_polar": false, "nearest_neighbours_Å": {"Rh–Rh": 2.71, "Ba–Rh": 3.19, "Ca–Rh": 3.19}, "neighbours": {"Ba": "12 Rh at 3.19 Å and 4 Ca at 3.33 Å", "Ca": "12 Rh at 3.19 Å and 4 Ba at 3.33 Å", "Rh": "6 Rh (3 at 2.71 and 3 at 2.73 Å), 3 Ca at 3.19 Å and 3 Ba at 3.19 Å [icosahedron]"}, "lowest_mixture_of_other_formulas": [{"formula": "BaRh2", "space_group": "P4_332", "share_of_atoms": 0.5, "formation_energy_eV_per_atom": -0.195, "structure_is_from": "our own calculations"}, {"formula": "CaRh2", "space_group": "P6_3/mmc", "share_of_atoms": 0.5, "formation_energy_eV_per_atom": -0.448, "structure_is_by_analogy": true}], "energy_above_that_mixture_meV_per_atom": 78}, "notes_on_the_results": {"notes": ["The hull is built from a list of measured and predicted phases of these elements, in the same method. Most of those were relaxed by a learned potential and then loosely by DFT, which in a few left the potential's cell as it was. Where a further search of such a phase's structure and magnetic order ended lower and lowers the hull, that result counts.", "DFT often gives a metal weak moments that the real one lacks, so this one's may not be real."]}, "run_times": {"relaxation_and_ground_state": ["The learned potential PET-MAD, first guess at the structure, which DFT may not use (6 atoms): 15 s on 4 vCPUs (AMD EPYC).", "r²SCAN single point, 11 runs: from 6 s (6 atoms, 7×7×7 k-mesh, light settings) to 24 s (12 atoms, 216 k-points, spin-polarised, light settings) on 4 vCPUs (AMD EPYC), summing to 2.6 min.", "r²SCAN single point, 2 runs (12 atoms, spin-polarised, light settings): 10 s (256 k-points) and 16 s (216 k-points) on 16 vCPUs (AMD EPYC).", "r²SCAN relaxation (6 atoms, 7×7×7 k-mesh, spin-polarised, 4 steps): 29 s on 4 vCPUs (AMD EPYC).", "r²SCAN single point with band energies (6 atoms, 9×9×9 k-mesh, bands at 72 k-points, spin-polarised): 22 s on 4 vCPUs (AMD EPYC).", "Together these used 22 vCPU-minutes."]}}